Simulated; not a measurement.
{"formula": "Cu2(PO4)F", "space_group": "C2/c", "property": "a calculation that gave no result", "of": {"calculation": "a search for hops corrected by DFT", "settings": {"ion": "Cu", "by": "interstitial", "directions": 1}}, "method": {"name": "a search for hops corrected by DFT, for the crystal as relaxed in r²SCAN", "program": "UPET 0.3.1, and the DFT code"}, "notes": ["The remaining notes are on the crystal's structure and ground state.", "r²SCAN can choose the wrong magnetic order, or give one to a crystal that really has none."], "caution": "The crystal's structure or ground state is in some doubt; see the notes after the results.", "structure": {"cell": {"a": 12.71, "b": 6.179, "c": 10.051, "beta": 119.2}, "sites": [["Cu", "8f", 0.0618, 0.2422, 0.0026], ["Cu", "8f", 0.1524, 0.3832, 0.3489], ["P", "8f", 0.1717, 0.1082, 0.8013], ["O", "8f", 0.0769, 0.0738, 0.6349], ["O", "8f", 0.137, 0.3046, 0.8679], ["O", "8f", 0.1824, 0.0853, 0.402], ["O", "8f", 0.2041, 0.3466, 0.1889], ["F", "8f", 0.0256, 0.3794, 0.4042]], "relaxed_in": "r²SCAN", "starting_structure": "a measured one from the Crystallography Open Database"}, "ground_state": {"method": "r²SCAN", "program": "dft", "energy_above_hull_meV_per_atom": 0, "magnetic_order": "antiferromagnetic"}, "notes_on_the_results": {"notes": ["No barrier is given for interstitial Cu, since DFT didn't settle the saddle in 10 steps from the learned potential's structure. The search ran in the learned potential PET-OMat, in a supercell of 128 atoms that repeats every 11.7 Å, with the crystal's lattice held. The interstitial is made by adding Cu²⁺, against a uniform background charge. As the potential relaxes it in this supercell, without DFT, the interstitial can rest in several forms. Form A is at (0.13, 0.07, 0.52), with 2 O at 1.84 Å and 1 F at 2.17 Å. Form B, which is 0.07 eV higher, is a pair of Cu atoms 2.68 Å apart that share one Cu2 site. Form C, which is 0.08 eV higher, is a pair of Cu atoms 2.48 Å apart that share one Cu1 site. Form D, which is 0.24 eV higher, is at (0.67, 0.26, 0.07), with 3 O at 1.95 to 2.05 Å and 1 F at 2.08 Å. Form E is 0.34 eV higher and F is 0.61 eV higher. In r²SCAN, form B is the lowest, and form C is 0.11 eV higher, form A is 0.21 eV higher and form D is 0.30 eV higher. Energies are counted from the interstitial's lowest form, and the potential's values, in the same supercell, are in brackets. Those values, all of the potential's other figures below and the lengths of the hops come from structures that the potential relaxed and DFT didn't. The potential's figures are counted from its own lowest form, which it puts 0.07 eV below the one that is lowest in r²SCAN. The interstitial's hops calculated in r²SCAN are one from form A to form D, of 1.17 Å, with its saddle at 0.56 eV (0.27); one from form B to form A, in which 2 atoms move together, by 2.42 and 0.92 Å, at 0.69 eV (0.37); one from form B to form D, in which 3 atoms move together, by 2.29, 2.10 and 0.92 Å, at 0.85 eV (0.37). DFT's steps broke off before they had settled the saddle at 0.85 eV, so that energy is only the last step's, and is no result. The potential's own energies, on structures that it relaxed and DFT didn't, give 0.37 eV in this supercell. DFT has no energy for the saddle that limits the path, so none of its figures counts as a value. For such a defect a potential can be much farther from DFT than for a simple ion in a salt. In the supercell the potential has 0.37 eV for the saddle that limits its own easiest path, and on the same structures, with no atom moved, a second potential, MACE-MPA-0, has 0.24 eV.", "The remaining notes are on the crystal's structure and ground state.", "Without a U, the gap in r²SCAN of a compound with moments on an open d shell can be several times too narrow."]}, "run_times": {"this_calculation": ["The learned potential PET-OMat, relaxations and nudged elastic bands for an interstitial's hops, then single points of the smaller cell in MACE-MPA-0 (129 atoms, at least 20 paths, minima and saddles relaxed again with 257 atoms): 52 min on 16 vCPUs (AMD EPYC).", "The learned potential PET-OMat, finite-difference Hessian to precondition DFT's steps, 7 runs (129 atoms): 2.2 to 2.5 min each on 4 vCPUs (AMD EPYC), summing to 17 min.", "r²SCAN single point, 35 runs (129 atoms, 1 k-point, spin-polarised, charged cell): 27 to 43 s each on 16 vCPUs (AMD EPYC), summing to 19 min.", "Together these used 20 vCPU-hours."]}}